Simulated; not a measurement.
{"series": "The ions of Zr(NMe2)₄₋ₙ(OH)ₙ, in the gas", "what_changes": "the number of NMe2 ligands that OH replaces, n", "about": "These values are gathered from the members' own records, and the series may have further members that aren't given here. A pair of members is compared in the methods that have both. The methods disagree on it if two put it in opposite orders, each by more than any stated margin, and it's otherwise too close to tell if one is within that margin. Signs are counted likewise. A percentage is null where the mean size is within the margin. Agreement between methods doesn't show that they're right.", "quantities": [{"quantity": "the vertical ionisation energy, in eV", "methods_and_checks": ["Single points in PySCF, in a triple-zeta basis with diffuse functions (quadruple zeta for CCSD(T)), on ωB97X-D3(BJ) structures, with a shared spin–orbit shift and, unless the value is vertical, zero-point energy. A member may never have been made. The check that follows covers only the members that are marked as within it. On 24 measured vertical ionisation energies of transition metals' compounds (d⁰ and d¹⁰ halides and oxides, metallocenes and two carbonyls), ωB97M-V is off by a mean of 0.22 eV (2.3%), which passes the limit of 5% that was set beforehand, as do its trends."], "members": [{"member": "Zr(NMe2)4", "ωB97M-V": 7.52, "PBE0-D3(BJ)": 7.03, "r²SCAN-D4": 6.68, "B2GP-PLYP-D3(BJ)": 7.3}, {"member": "Zr(NMe2)2(OH)2", "ωB97M-V": 7.75, "PBE0-D3(BJ)": 7.51, "r²SCAN-D4": 7.27, "B2GP-PLYP-D3(BJ)": 7.74}, {"member": "Zr(NMe2)(OH)3", "ωB97M-V": 8.02, "PBE0-D3(BJ)": 7.88, "r²SCAN-D4": 7.76, "B2GP-PLYP-D3(BJ)": 8.04, "CCSD(T)": 8.14}, {"member": "Zr(OH)4", "ωB97M-V": 11.06, "PBE0-D3(BJ)": 10.51, "r²SCAN-D4": 10.05, "B2GP-PLYP-D3(BJ)": 11.06, "CCSD(T)": 11.18}], "agreement": {"margin": 0.05, "all methods": {"on_each_member's_sign": {"agree": 4, "disagree": 0}, "on_each_pair's_order": {"agree": 6, "disagree": 0}}, "PBE0-D3(BJ) against ωB97M-V": {"on_each_member's_sign": {"agree": 4, "disagree": 0}, "on_each_pair's_order": {"agree": 6, "disagree": 0}, "mean_difference": -0.355, "mean_absolute_difference_as_percent_of_the_mean_size": 4.1, "mean_absolute_difference_in_changes_between_members_as_percent_of_their_mean_size": 13.6}, "r²SCAN-D4 against ωB97M-V": {"on_each_member's_sign": {"agree": 4, "disagree": 0}, "on_each_pair's_order": {"agree": 6, "disagree": 0}, "mean_difference": -0.647, "mean_absolute_difference_as_percent_of_the_mean_size": 7.5, "mean_absolute_difference_in_changes_between_members_as_percent_of_their_mean_size": 24.0}, "B2GP-PLYP-D3(BJ) against ωB97M-V": {"on_each_member's_sign": {"agree": 4, "disagree": 0}, "on_each_pair's_order": {"agree": 6, "disagree": 0}, "mean_difference": -0.0525, "mean_absolute_difference_as_percent_of_the_mean_size": 0.7, "mean_absolute_difference_in_changes_between_members_as_percent_of_their_mean_size": 6.7}, "CCSD(T) against ωB97M-V": {"on_each_member's_sign": {"agree": 2, "disagree": 0}, "on_each_pair's_order": {"agree": 1, "disagree": 0}, "mean_difference": 0.12, "mean_absolute_difference_as_percent_of_the_mean_size": 1.3, "mean_absolute_difference_in_changes_between_members_as_percent_of_their_mean_size": 0.0}}}, {"quantity": "the adiabatic ionisation energy, in eV", "methods_and_checks": ["Single points in PySCF, in a triple-zeta basis with diffuse functions (quadruple zeta for CCSD(T)), on ωB97X-D3(BJ) structures, with a shared spin–orbit shift and, unless the value is vertical, zero-point energy. A member may never have been made. Each ion has the lowest form that any start reached. Other isomers weren't searched for, and may lie lower. The check that follows covers only the members that are marked as within it. On 23 measured adiabatic ionisation energies of transition metals' compounds (small oxides, carbonyls, Cp compounds and three monofluorides), ωB97M-V is off by a mean of 0.22 eV (2.9%), which passes the limit of 5% that was set beforehand, as do its trends."], "members": [{"member": "Zr(NMe2)4", "ωB97M-V": 6.79, "PBE0-D3(BJ)": 6.61, "r²SCAN-D4": 6.46, "B2GP-PLYP-D3(BJ)": 6.74}, {"member": "Zr(NMe2)2(OH)2", "ωB97M-V": 7.05, "PBE0-D3(BJ)": 6.82, "r²SCAN-D4": 6.68, "B2GP-PLYP-D3(BJ)": 7.01}, {"member": "Zr(NMe2)(OH)3", "ωB97M-V": 7.33, "PBE0-D3(BJ)": 7.22, "r²SCAN-D4": 7.15, "B2GP-PLYP-D3(BJ)": 7.36, "CCSD(T)": 7.45}, {"member": "Zr(OH)4", "ωB97M-V": 10.33, "PBE0-D3(BJ)": 10.09, "r²SCAN-D4": 9.94, "B2GP-PLYP-D3(BJ)": 10.4, "CCSD(T)": 10.51}], "agreement": {"margin": 0.05, "all methods": {"on_each_member's_sign": {"agree": 4, "disagree": 0}, "on_each_pair's_order": {"agree": 6, "disagree": 0}}, "PBE0-D3(BJ) against ωB97M-V": {"on_each_member's_sign": {"agree": 4, "disagree": 0}, "on_each_pair's_order": {"agree": 6, "disagree": 0}, "mean_difference": -0.19, "mean_absolute_difference_as_percent_of_the_mean_size": 2.4, "mean_absolute_difference_in_changes_between_members_as_percent_of_their_mean_size": 4.0}, "r²SCAN-D4 against ωB97M-V": {"on_each_member's_sign": {"agree": 4, "disagree": 0}, "on_each_pair's_order": {"agree": 6, "disagree": 0}, "mean_difference": -0.318, "mean_absolute_difference_as_percent_of_the_mean_size": 4.0, "mean_absolute_difference_in_changes_between_members_as_percent_of_their_mean_size": 6.1}, "B2GP-PLYP-D3(BJ) against ωB97M-V": {"on_each_member's_sign": {"agree": 4, "disagree": 0}, "on_each_pair's_order": {"agree": 6, "disagree": 0}, "mean_difference": 0.0025, "mean_absolute_difference_as_percent_of_the_mean_size": 0.6, "mean_absolute_difference_in_changes_between_members_as_percent_of_their_mean_size": 3.9}, "CCSD(T) against ωB97M-V": {"on_each_member's_sign": {"agree": 2, "disagree": 0}, "on_each_pair's_order": {"agree": 1, "disagree": 0}, "mean_difference": 0.15, "mean_absolute_difference_as_percent_of_the_mean_size": 1.7, "mean_absolute_difference_in_changes_between_members_as_percent_of_their_mean_size": 2.0}}}, {"quantity": "the adiabatic electron affinity, in eV", "methods_and_checks": ["Single points in PySCF, in a triple-zeta basis with diffuse functions (quadruple zeta for CCSD(T)), on ωB97X-D3(BJ) structures, with a shared spin–orbit shift and, unless the value is vertical, zero-point energy. A member may never have been made. Each ion has the lowest form that any start reached. Other isomers weren't searched for, and may lie lower. The check that follows covers only the members that are marked as within it. On 36 measured adiabatic electron affinities of transition metals' compounds (mostly oxides and carbonyls, with only two halides), ωB97M-V is off by a mean of 0.20 eV (9.8%), which passes the limit of 12% that was set beforehand, as do its trends."], "members": [{"member": "Zr(NMe2)4", "note": "In ωB97M-V the anion lies above the neutral and a free electron, so it's at best metastable.", "ωB97M-V": -0.39, "PBE0-D3(BJ)": -0.37, "r²SCAN-D4": -0.34, "B2GP-PLYP-D3(BJ)": -0.56}, {"member": "Zr(NMe2)2(OH)2", "note": "In ωB97M-V the anion lies above the neutral and a free electron, so it's at best metastable.", "ωB97M-V": -0.49, "PBE0-D3(BJ)": -0.48, "r²SCAN-D4": -0.38, "B2GP-PLYP-D3(BJ)": -0.56}, {"member": "Zr(NMe2)(OH)3", "note": "No form of Zr(NMe2)(OH)3⁻ was found that holds its electron and lies less than 1 eV above Zr(NMe2)(OH)3, in ωB97X-D3(BJ) and without zero-point energy."}, {"member": "Zr(OH)4", "note": "The lowest form found of Zr(OH)4⁻ doesn't hold its electron in ωB97M-V."}], "agreement": {"margin": 0.05, "all methods": {"on_each_member's_sign": {"agree": 2, "disagree": 0}, "on_each_pair's_order": {"agree": 0, "disagree": 0, "too_close_to_tell": 1}}, "PBE0-D3(BJ) against ωB97M-V": {"on_each_member's_sign": {"agree": 2, "disagree": 0}, "on_each_pair's_order": {"agree": 1, "disagree": 0}, "mean_difference": 0.015, "mean_absolute_difference_as_percent_of_the_mean_size": 3.4, "mean_absolute_difference_in_changes_between_members_as_percent_of_their_mean_size": 10.0}, "r²SCAN-D4 against ωB97M-V": {"on_each_member's_sign": {"agree": 2, "disagree": 0}, "on_each_pair's_order": {"agree": 0, "disagree": 0, "too_close_to_tell": 1}, "mean_difference": 0.08, "mean_absolute_difference_as_percent_of_the_mean_size": 18.2, "mean_absolute_difference_in_changes_between_members_as_percent_of_their_mean_size": 60.0}, "B2GP-PLYP-D3(BJ) against ωB97M-V": {"on_each_member's_sign": {"agree": 2, "disagree": 0}, "on_each_pair's_order": {"agree": 0, "disagree": 0, "too_close_to_tell": 1}, "mean_difference": -0.12, "mean_absolute_difference_as_percent_of_the_mean_size": 27.3, "mean_absolute_difference_in_changes_between_members_as_percent_of_their_mean_size": 100.0}}}, {"quantity": "the peak of the total cross section for ionisation by electrons, in Å²", "methods_and_checks": ["The binary-encounter-Bethe (BEB) model, on PySCF's Hartree–Fock orbitals with its threshold moved to DFT's ionisation energy, or on G₀W₀'s levels from ωB97X-D3(BJ). Both have core potentials beyond Ne. On 1 measured peak cross section of a transition metal's compound, BEB on Hartree–Fock's levels is off by 0.30 Å² (2.0%), but that is too few to judge."], "members": [{"member": "Zr(NMe2)4", "BEB on Hartree–Fock's levels": 35.9, "BEB on G₀W₀'s levels": 41.2}, {"member": "Zr(NMe2)2(OH)2", "BEB on Hartree–Fock's levels": 23.2, "BEB on G₀W₀'s levels": 26.9}, {"member": "Zr(NMe2)(OH)3", "BEB on Hartree–Fock's levels": 17.1, "BEB on G₀W₀'s levels": 19.9}, {"member": "Zr(OH)4", "BEB on Hartree–Fock's levels": 11.4, "BEB on G₀W₀'s levels": 13.1}], "agreement": {"BEB on G₀W₀'s levels against BEB on Hartree–Fock's levels": {"on_each_member's_sign": {"agree": 4, "disagree": 0}, "on_each_pair's_order": {"agree": 6, "disagree": 0}, "mean_difference": 3.38, "mean_absolute_difference_as_percent_of_the_mean_size": 15.4, "mean_absolute_difference_in_changes_between_members_as_percent_of_their_mean_size": 14.7}}}, {"quantity": "the mean static electronic polarisability, in Å³", "methods_and_checks": ["ωB97M-V without its VV10 term, in PySCF, with all electrons in x2c-TZVPPall and diffuse functions. The polarisability is the electronic part alone, from the dipole in small static fields. The check that follows covers only the members that are marked as within it. On 16 measured polarisabilities (of hydrides, halides, three metallocenes and OsO4), ωB97M-V is off by a mean of 0.31 Å³ (3.6%), which passes the limit of 6% that was set beforehand, as do its trends."], "members": [{"member": "Zr(NMe2)4", "ωB97M-V": 27.8}, {"member": "Zr(NMe2)2(OH)2", "ωB97M-V": 18.1}, {"member": "Zr(NMe2)(OH)3", "ωB97M-V": 13.3}, {"member": "Zr(OH)4", "ωB97M-V": 8.4}]}]}